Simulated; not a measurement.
{"material": "amorphous Ta₂O₅ on InGaAs₂", "family": "amorphous insulators on silicon, germanium and other cubic channels", "design": {"channel": "InGaAs2", "host": "Ta", "guest": null, "share": 0.2, "nitrogen": 0}, "what": "one periodic stack of amorphous Ta₂O₅ and InGaAs₂(001), with two interfaces", "formula": "Ga24In24Ta38As40O107", "method": "A stack is periodic, with two abrupt interfaces on InGaAs₂(001), and has no native oxide, interlayer, hydrogen or fixed charge. Both of the channel's faces end in Ga and In. The insulator has just enough extra anions to take the electrons of the faces' cut bonds. The channel is an unstrained, ordered cell of eight atoms, and not a random alloy. The insulator was melted and quenched between the faces by the learned potential PET-MAD, with every mass set to 25 u, under restraints that keep the channel whole, its back bonds free of anions, the anions apart and the film unpolarised. Then r²SCAN relaxed it for up to about eight steps at one k-point, with the channel's inner planes held, and lined up the two sides by the potentials at their atoms. The insulator's edges are medians over 6 cells of the glass alone, which PET-MAD quenched and r²SCAN relaxed. They are from PBE0 with 1/ε∞ of exact exchange, in one snapshot of PET-MAD's zero-point and 300 K vibrations. The channel's edges are HSE06's at r²SCAN's lattice, with the valence edge raised as spin–orbit coupling raises r²SCAN's. The code is our DFT code, but for the channel's lattice and spin–orbit shift and the glass's ε∞, which are VASP's.", "check_against_measurements": {"summary": "This method failed its check, against internal photoemission from one group on 12 channels and photoemission from seven groups on silicon. Between channels, a change in the insulator's conduction edge over the channel's valence edge was 0.68 eV off (root mean square), where 0.5 was allowed and predicting no change gives 0.70. A change of insulator was 0.69 eV off for electrons, against 0.64, and 0.87 for holes, against 0.92. Without silica, both were about twice as far off as predicting no change. Against internal photoemission, the conduction edges of insulators other than silica lay 0.5 eV too low on silicon, on average, and 0.5 eV too high on germanium. Barriers for holes were 0.7 eV too high on average, and Al₂O₃'s and HfO₂'s on silicon 0.9 to 2.3 eV too high. Nine of the alloy channels weren't compared, SiGe among them. The channel's gap, which the barrier for electrons subtracts, is unchecked, as are the density, the permittivity and the bonds.", "properties": {}}, "caveats": ["The potential feels no long-range field, and it sets where the ions near the interface end up, and so the interface's dipole. Melting eight pairs again in r²SCAN moved their mean barriers by up to 0.7 eV, and the standard errors leave that out.", "A stack has a gap if r²SCAN gives it over 0.3 eV at its one k-point. The others are averaged in, and the mean is unsound if they are the majority.", "By our own rule, a cell is partly crystallised if its cations' strongest Bragg peak is over half a perfect crystal's. Glassy ones have 0.15 to 0.4 of it, and some lie between.", "The hybrid's gaps of these glasses can miss those of real films by about 2 eV either way. Silica's is 9.9 eV against a measured 8.9 (Afanas'ev and Stesmans, 2000)."], "this_stack": {"electron_barrier_ev": 2.22, "hole_barrier_ev": 2.939, "r2scan_gap_at_one_k_point_ev": 1.379}, "mean_of_all_stacks": {"electron_barrier_ev": 2.095, "hole_barrier_ev": 3.063, "percent_with_a_gap": 100.0}, "partly_crystallised": false, "strongest_bragg_peak_of_the_cations": 0.312, "mean_atom_of_the_channel_faces": {"bonds_to_insulator_anions": 2.312, "bonds_to_insulator_cations": 0.125, "bonds_along_the_face": 0.0, "share_with_under_four_bonds": 0.062}, "largest_force_left_ev_angstrom": 0.1, "quench_ps": 13.8, "structure_from_learned_potential": {"lattice_angstrom": [[11.782, 0.0, 0.0], [0.0, 11.782, 0.0], [0.0, 0.0, 34.151]], "sites_fractional": [["Ga", 0.9851, 0.9869, 0.4204], ["In", 0.2592, 0.2952, 0.439], ["Ga", 0.018, 0.4742, 0.4494], ["In", 0.2575, 0.746, 0.4275], ["Ga", 0.5358, 0.0398, 0.435], ["In", 0.7527, 0.2965, 0.4451], ["Ga", 0.4779, 0.4838, 0.4223], ["In", 0.7163, 0.7152, 0.4267], ["As", 0.1136, 0.385, 0.3904], ["As", 0.3838, 0.1377, 0.3965], ["As", 0.1221, 0.875, 0.3849], ["As", 0.3828, 0.6274, 0.3821], ["As", 0.6235, 0.3755, 0.3869], ["As", 0.8774, 0.1407, 0.3917], ["As", 0.612, 0.881, 0.3909], ["As", 0.8915, 0.6182, 0.3927], ["Ga", 0.9997, 0.2499, 0.3469], ["In", 0.2602, 0.0111, 0.3466], ["Ga", 0.9934, 0.7451, 0.3457], ["In", 0.2442, 0.4981, 0.3435], ["Ga", 0.5024, 0.2479, 0.3473], ["In", 0.7547, 0.0039, 0.3467], ["Ga", 0.5036, 0.7572, 0.3441], ["In", 0.7565, 0.5062, 0.3453], ["As", 0.1151, 0.125, 0.3019], ["As", 0.385, 0.375, 0.3019], ["As", 0.1151, 0.625, 0.3019], ["As", 0.385, 0.875, 0.3019], ["As", 0.6151, 0.125, 0.3019], ["As", 0.885, 0.375, 0.3019], ["As", 0.6151, 0.625, 0.3019], ["As", 0.885, 0.875, 0.3019], ["Ga", 0.0, 0.0, 0.2587], ["In", 0.25, 0.25, 0.2587], ["Ga", 0.0, 0.5, 0.2587], ["In", 0.25, 0.75, 0.2587], ["Ga", 0.5, 0.0, 0.2587], ["In", 0.75, 0.25, 0.2587], ["Ga", 0.5, 0.5, 0.2587], ["In", 0.75, 0.75, 0.2587], ["As", 0.1151, 0.375, 0.2156], ["As", 0.385, 0.125, 0.2156], ["As", 0.1151, 0.875, 0.2156], ["As", 0.385, 0.625, 0.2156], ["As", 0.6151, 0.375, 0.2156], ["As", 0.885, 0.125, 0.2156], ["As", 0.6151, 0.875, 0.2156], ["As", 0.885, 0.625, 0.2156], ["Ga", 0.0, 0.25, 0.1725], ["In", 0.25, 0.0, 0.1725], ["Ga", 0.0, 0.75, 0.1725], ["In", 0.25, 0.5, 0.1725], ["Ga", 0.5, 0.25, 0.1725], ["In", 0.75, 0.0, 0.1725], ["Ga", 0.5, 0.75, 0.1725], ["In", 0.75, 0.5, 0.1725], ["As", 0.1151, 0.125, 0.1294], ["As", 0.385, 0.375, 0.1294], ["As", 0.1151, 0.625, 0.1294], ["As", 0.385, 0.875, 0.1294], ["As", 0.6151, 0.125, 0.1294], ["As", 0.885, 0.375, 0.1294], ["As", 0.6151, 0.625, 0.1294], ["As", 0.885, 0.875, 0.1294], ["Ga", 0.0007, 0.0013, 0.0863], ["In", 0.2517, 0.2499, 0.0863], ["Ga", 0.0008, 0.5047, 0.0852], ["In", 0.2457, 0.7526, 0.0841], ["Ga", 0.4958, 0.0008, 0.0883], ["In", 0.7592, 0.2467, 0.0867], ["Ga", 0.4974, 0.5024, 0.0903], ["In", 0.7539, 0.7486, 0.087], ["As", 0.1291, 0.3859, 0.0427], ["As", 0.3827, 0.1182, 0.0439], ["As", 0.1091, 0.8842, 0.0404], ["As", 0.3804, 0.611, 0.0459], ["As", 0.6244, 0.3869, 0.0524], ["As", 0.9004, 0.1337, 0.041], ["As", 0.6154, 0.8804, 0.0472], ["As", 0.8918, 0.6361, 0.0414], ["Ga", 0.0423, 0.2471, 0.9995], ["In", 0.2317, 0.0216, 0.9968], ["Ga", 0.9733, 0.7845, 0.9961], ["In", 0.2751, 0.4753, 0.992], ["Ga", 0.514, 0.2532, 0.0149], ["In", 0.7466, 0.011, 0.007], ["Ga", 0.5168, 0.7289, 0.0133], ["In", 0.7358, 0.5211, 0.0068], ["O", 0.0135, 0.3229, 0.5406], ["Ta", 0.5765, 0.5359, 0.5892], ["Ta", 0.7562, 0.4262, 0.9097], ["O", 0.9833, 0.0657, 0.6547], ["Ta", 0.1716, 0.7418, 0.5074], ["O", 0.6191, 0.3857, 0.5691], ["O", 0.038, 0.6208, 0.8722], ["O", 0.2558, 0.6321, 0.9605], ["O", 0.7112, 0.5267, 0.6236], ["O", 0.7317, 0.6736, 0.6878], ["O", 0.8634, 0.7876, 0.8953], ["O", 0.4664, 0.5285, 0.9284], ["O", 0.6573, 0.1155, 0.7466], ["O", 0.0051, 0.7939, 0.7745], ["Ta", 0.2149, 0.827, 0.8331], ["O", 0.5628, 0.8315, 0.7499], ["O", 0.4638, 0.1562, 0.8315], ["O", 0.2311, 0.5053, 0.6644], ["Ta", 0.0697, 0.6445, 0.768], ["O", 0.9419, 0.5248, 0.5615], ["O", 0.2065, 0.4197, 0.579], ["O", 0.8375, 0.2111, 0.7297], ["Ta", 0.9888, 0.2317, 0.4976], ["O", 0.4316, 0.3649, 0.989], ["O", 0.9365, 0.5666, 0.4839], ["O", 0.3834, 0.6959, 0.6791], ["O", 0.4459, 0.9731, 0.8904], ["O", 0.2324, 0.076, 0.6917], ["Ta", 0.8549, 0.9305, 0.9206], ["O", 0.6337, 0.3486, 0.6975], ["Ta", 0.6804, 0.2543, 0.5906], ["O", 0.7187, 0.5767, 0.5483], ["O", 0.7904, 0.0002, 0.6824], ["O", 0.1498, 0.1575, 0.971], ["O", 0.405, 0.6247, 0.7572], ["O", 0.0326, 0.7238, 0.9503], ["O", 0.8351, 0.0366, 0.88], ["Ta", 0.9498, 0.9376, 0.5238], ["Ta", 0.7351, 0.7033, 0.634], ["Ta", 0.7974, 0.5514, 0.7209], ["O", 0.0388, 0.3285, 0.9536], ["Ta", 0.0253, 0.9464, 0.7917], ["O", 0.1067, 0.8773, 0.524], ["O", 0.8797, 0.6498, 0.6195], ["O", 0.2773, 0.3672, 0.9375], ["O", 0.6046, 0.1451, 0.8845], ["Ta", 0.8587, 0.6296, 0.5244], ["O", 0.7852, 0.4188, 0.7533], ["O", 0.9418, 0.9538, 0.5829], ["O", 0.1909, 0.6973, 0.8061], ["O", 0.4456, 0.0241, 0.7575], ["O", 0.809, 0.4483, 0.9601], ["Ta", 0.0162, 0.4565, 0.8515], ["Ta", 0.1868, 0.3801, 0.6346], ["Ta", 0.6186, 0.552, 0.4995], ["O", 0.737, 0.0397, 0.9463], ["O", 0.053, 0.5155, 0.8006], ["O", 0.4262, 0.7252, 0.8943], ["O", 0.9474, 0.3189, 0.8349], ["O", 0.9252, 0.3465, 0.4597], ["O", 0.733, 0.6743, 0.4867], ["Ta", 0.5422, 0.686, 0.771], ["Ta", 0.347, 0.1267, 0.7292], ["O", 0.3853, 0.406, 0.4545], ["O", 0.7691, 0.1134, 0.6074], ["O", 0.2043, 0.7857, 0.8896], ["O", 0.7914, 0.2539, 0.9099], ["Ta", 0.3266, 0.5825, 0.7042], ["O", 0.9759, 0.0083, 0.7432], ["O", 0.5525, 0.7181, 0.8244], ["O", 0.6208, 0.8029, 0.9017], ["O", 0.6581, 0.3888, 0.8624], ["Ta", 0.8219, 0.0511, 0.7306], ["O", 0.5611, 0.9905, 0.4864], ["O", 0.8533, 0.8764, 0.9781], ["O", 0.7834, 0.97, 0.5226], ["O", 0.0305, 0.4341, 0.6262], ["O", 0.3131, 0.773, 0.4872], ["O", 0.6247, 0.6469, 0.9816], ["O", 0.6322, 0.1618, 0.5466], ["Ta", 0.0257, 0.76, 0.897], ["Ta", 0.5643, 0.6641, 0.9274], ["O", 0.591, 0.949, 0.8254], ["O", 0.4733, 0.1871, 0.9381], ["O", 0.5907, 0.3111, 0.7842], ["Ta", 0.6863, 0.081, 0.5032], ["O", 0.9442, 0.9331, 0.4673], ["O", 0.1765, 0.6246, 0.7306], ["O", 0.5028, 0.5613, 0.5381], ["O", 0.4327, 0.4589, 0.7027], ["O", 0.4503, 0.219, 0.7036], ["O", 0.6347, 0.1721, 0.9926], ["O", 0.7694, 0.8583, 0.627], ["O", 0.1303, 0.3851, 0.8791], ["O", 0.9979, 0.0897, 0.5241], ["Ta", 0.4779, 0.3452, 0.6664], ["O", 0.5781, 0.2512, 0.6311], ["O", 0.1264, 0.2157, 0.4717], ["O", 0.9269, 0.6128, 0.7416], ["O", 0.7592, 0.943, 0.7668], ["O", 0.3689, 0.8516, 0.8324], ["Ta", 0.1397, 0.2595, 0.9176], ["O", 0.2678, 0.8904, 0.9597], ["Ta", 0.595, 0.9768, 0.7717], ["O", 0.6499, 0.1456, 0.4498], ["O", 0.8183, 0.1876, 0.4931], ["O", 0.05, 0.8636, 0.8459], ["Ta", 0.8799, 0.4799, 0.6197], ["O", 0.8167, 0.3379, 0.6036], ["O", 0.6729, 0.4137, 0.4863], ["O", 0.268, 0.1618, 0.8967], ["Ta", 0.5145, 0.8472, 0.8617], ["O", 0.0075, 0.9326, 0.922], ["Ta", 0.8916, 0.1719, 0.8546], ["O", 0.2763, 0.2093, 0.7632], ["O", 0.8586, 0.4789, 0.6769], ["Ta", 0.856, 0.998, 0.6254], ["O", 0.1319, 0.4532, 0.4907], ["O", 0.6148, 0.3495, 0.9389], ["Ta", 0.31, 0.7579, 0.936], ["Ta", 0.4221, 0.1334, 0.8844], ["O", 0.9612, 0.0748, 0.818], ["O", 0.3337, 0.3119, 0.6464], ["Ta", 0.1182, 0.1499, 0.6615], ["O", 0.6812, 0.575, 0.9086], ["Ta", 0.5985, 0.2629, 0.837], ["O", 0.1116, 0.6904, 0.4613], ["O", 0.4544, 0.3141, 0.878], ["O", 0.1501, 0.6277, 0.5456], ["O", 0.1617, 0.2061, 0.615], ["O", 0.5953, 0.6948, 0.6062], ["O", 0.1824, 0.9494, 0.7947], ["Ta", 0.4419, 0.3697, 0.9302], ["O", 0.0228, 0.1825, 0.891], ["O", 0.885, 0.4737, 0.8827], ["Ta", 0.6569, 0.185, 0.9349], ["O", 0.664, 0.6005, 0.7551], ["O", 0.1102, 0.294, 0.6813], ["O", 0.5632, 0.5993, 0.4495], ["O", 0.4845, 0.471, 0.6267], ["O", 0.4574, 0.7618, 0.9641], ["Ta", 0.0964, 0.4696, 0.5433], ["O", 0.7453, 0.1968, 0.8284], ["O", 0.9104, 0.771, 0.535], ["Ta", 0.6953, 0.2903, 0.7413]]}, "structure_after_r2scan": {"lattice_angstrom": [[11.782, 0.0, 0.0], [0.0, 11.782, 0.0], [0.0, 0.0, 34.151]], "sites_fractional": [["Ga", 0.9911, 0.9895, 0.4203], ["In", 0.2426, 0.2981, 0.4429], ["Ga", 0.0083, 0.4596, 0.4437], ["In", 0.2557, 0.7459, 0.4246], ["Ga", 0.5239, 0.0292, 0.4309], ["In", 0.7453, 0.2758, 0.4384], ["Ga", 0.4759, 0.4768, 0.4197], ["In", 0.7123, 0.7026, 0.4257], ["As", 0.1123, 0.3753, 0.3871], ["As", 0.377, 0.1399, 0.3962], ["As", 0.1234, 0.8761, 0.3835], ["As", 0.3825, 0.6244, 0.3815], ["As", 0.6197, 0.3704, 0.3838], ["As", 0.8781, 0.1347, 0.389], ["As", 0.6099, 0.8713, 0.39], ["As", 0.8928, 0.6154, 0.3932], ["Ga", 0.9984, 0.2466, 0.3451], ["In", 0.2613, 0.0129, 0.3462], ["Ga", 0.9947, 0.7443, 0.3457], ["In", 0.2431, 0.4959, 0.3433], ["Ga", 0.497, 0.244, 0.3463], ["In", 0.7507, 0.9986, 0.3465], ["Ga", 0.5018, 0.7535, 0.3431], ["In", 0.7564, 0.5043, 0.3453], ["As", 0.1151, 0.125, 0.3019], ["As", 0.385, 0.375, 0.3019], ["As", 0.1151, 0.625, 0.3019], ["As", 0.385, 0.875, 0.3019], ["As", 0.6151, 0.125, 0.3019], ["As", 0.885, 0.375, 0.3019], ["As", 0.6151, 0.625, 0.3019], ["As", 0.885, 0.875, 0.3019], ["Ga", 0.0, 0.0, 0.2587], ["In", 0.25, 0.25, 0.2587], ["Ga", 0.0, 0.5, 0.2587], ["In", 0.25, 0.75, 0.2587], ["Ga", 0.5, 0.0, 0.2587], ["In", 0.75, 0.25, 0.2587], ["Ga", 0.5, 0.5, 0.2587], ["In", 0.75, 0.75, 0.2587], ["As", 0.1151, 0.375, 0.2156], ["As", 0.385, 0.125, 0.2156], ["As", 0.1151, 0.875, 0.2156], ["As", 0.385, 0.625, 0.2156], ["As", 0.6151, 0.375, 0.2156], ["As", 0.885, 0.125, 0.2156], ["As", 0.6151, 0.875, 0.2156], ["As", 0.885, 0.625, 0.2156], ["Ga", 0.0, 0.25, 0.1725], ["In", 0.25, 0.0, 0.1725], ["Ga", 0.0, 0.75, 0.1725], ["In", 0.25, 0.5, 0.1725], ["Ga", 0.5, 0.25, 0.1725], ["In", 0.75, 0.0, 0.1725], ["Ga", 0.5, 0.75, 0.1725], ["In", 0.75, 0.5, 0.1725], ["As", 0.1151, 0.125, 0.1294], ["As", 0.385, 0.375, 0.1294], ["As", 0.1151, 0.625, 0.1294], ["As", 0.385, 0.875, 0.1294], ["As", 0.6151, 0.125, 0.1294], ["As", 0.885, 0.375, 0.1294], ["As", 0.6151, 0.625, 0.1294], ["As", 0.885, 0.875, 0.1294], ["Ga", 0.9997, 0.0007, 0.0857], ["In", 0.2506, 0.2499, 0.086], ["Ga", 0.0003, 0.5025, 0.0852], ["In", 0.2461, 0.7515, 0.0839], ["Ga", 0.4952, 0.9997, 0.0877], ["In", 0.7578, 0.2474, 0.0864], ["Ga", 0.498, 0.5016, 0.0895], ["In", 0.7521, 0.7492, 0.0866], ["As", 0.1234, 0.3814, 0.0413], ["As", 0.3781, 0.1142, 0.0431], ["As", 0.1057, 0.8793, 0.0397], ["As", 0.3763, 0.6061, 0.0445], ["As", 0.6217, 0.3845, 0.0501], ["As", 0.8951, 0.1303, 0.0401], ["As", 0.6098, 0.8754, 0.0452], ["As", 0.8871, 0.6309, 0.0406], ["Ga", 0.035, 0.2407, 0.9985], ["In", 0.2266, 0.0165, 0.9954], ["Ga", 0.9669, 0.7787, 0.9958], ["In", 0.2685, 0.4707, 0.9907], ["Ga", 0.5087, 0.2496, 0.0141], ["In", 0.7408, 0.0081, 0.0057], ["Ga", 0.5104, 0.7241, 0.0107], ["In", 0.7328, 0.5177, 0.0034], ["O", 0.0029, 0.3079, 0.5332], ["Ta", 0.5651, 0.5127, 0.5854], ["Ta", 0.7365, 0.4163, 0.9055], ["O", 0.9783, 0.0327, 0.6498], ["Ta", 0.1697, 0.7311, 0.5043], ["O", 0.6089, 0.363, 0.5653], ["O", 0.0225, 0.6048, 0.8716], ["O", 0.2404, 0.6257, 0.9593], ["O", 0.6973, 0.5039, 0.6203], ["O", 0.7099, 0.6488, 0.6853], ["O", 0.8485, 0.7743, 0.8953], ["O", 0.4494, 0.5162, 0.9268], ["O", 0.6442, 0.0949, 0.743], ["O", 0.987, 0.7786, 0.7702], ["Ta", 0.1959, 0.809, 0.8307], ["O", 0.5579, 0.8097, 0.7463], ["O", 0.4454, 0.142, 0.8294], ["O", 0.2104, 0.4769, 0.6612], ["Ta", 0.0493, 0.6297, 0.7648], ["O", 0.9438, 0.5047, 0.5631], ["O", 0.1802, 0.399, 0.5762], ["O", 0.8203, 0.1942, 0.7245], ["Ta", 0.975, 0.2126, 0.4918], ["O", 0.4205, 0.3535, 0.9865], ["O", 0.9644, 0.5359, 0.4907], ["O", 0.3484, 0.6754, 0.6698], ["O", 0.4283, 0.9585, 0.8866], ["O", 0.2368, 0.0409, 0.6831], ["Ta", 0.8448, 0.9184, 0.9197], ["O", 0.6168, 0.3357, 0.6955], ["Ta", 0.6688, 0.2325, 0.5885], ["O", 0.7175, 0.5518, 0.5455], ["O", 0.7834, 0.9771, 0.6809], ["O", 0.1402, 0.1502, 0.9695], ["O", 0.3873, 0.6158, 0.7497], ["O", 0.0196, 0.7124, 0.9497], ["O", 0.8202, 0.0221, 0.8785], ["Ta", 0.9416, 0.9221, 0.5206], ["Ta", 0.7191, 0.679, 0.6318], ["Ta", 0.7767, 0.5285, 0.7195], ["O", 0.0229, 0.317, 0.9517], ["Ta", 0.0047, 0.9304, 0.7909], ["O", 0.0974, 0.862, 0.5225], ["O", 0.8653, 0.6261, 0.6176], ["O", 0.2625, 0.3576, 0.9354], ["O", 0.5889, 0.1305, 0.8818], ["Ta", 0.8616, 0.6059, 0.525], ["O", 0.7693, 0.3965, 0.7522], ["O", 0.9222, 0.9339, 0.5788], ["O", 0.1728, 0.6811, 0.8025], ["O", 0.4363, 0.9994, 0.7529], ["O", 0.7955, 0.4447, 0.9547], ["Ta", 0.9987, 0.443, 0.8491], ["Ta", 0.1694, 0.3507, 0.6313], ["Ta", 0.6222, 0.5261, 0.4965], ["O", 0.7254, 0.0299, 0.9446], ["O", 0.0311, 0.5026, 0.7982], ["O", 0.4084, 0.7124, 0.8924], ["O", 0.9334, 0.3027, 0.833], ["O", 0.9147, 0.3342, 0.4546], ["O", 0.7518, 0.6333, 0.4817], ["Ta", 0.5242, 0.6672, 0.7681], ["Ta", 0.3364, 0.0982, 0.724], ["O", 0.3835, 0.397, 0.4509], ["O", 0.7555, 0.0909, 0.6068], ["O", 0.1868, 0.7712, 0.8877], ["O", 0.7763, 0.242, 0.9054], ["Ta", 0.3022, 0.566, 0.699], ["O", 0.9657, 0.9952, 0.7413], ["O", 0.5293, 0.7007, 0.8215], ["O", 0.6042, 0.7877, 0.8975], ["O", 0.6404, 0.3752, 0.8576], ["Ta", 0.8119, 0.0347, 0.7286], ["O", 0.5475, 0.9798, 0.4823], ["O", 0.8484, 0.8722, 0.9772], ["O", 0.7738, 0.9477, 0.5146], ["O", 0.0116, 0.3999, 0.6286], ["O", 0.3089, 0.7708, 0.484], ["O", 0.6157, 0.6406, 0.9778], ["O", 0.6281, 0.1422, 0.5433], ["Ta", 0.0107, 0.7444, 0.8964], ["Ta", 0.5476, 0.6518, 0.925], ["O", 0.5742, 0.9318, 0.8224], ["O", 0.4607, 0.1738, 0.9359], ["O", 0.5716, 0.2888, 0.7808], ["Ta", 0.6769, 0.063, 0.4987], ["O", 0.9438, 0.9197, 0.4638], ["O", 0.1534, 0.6077, 0.7262], ["O", 0.5014, 0.5401, 0.5332], ["O", 0.412, 0.4444, 0.6969], ["O", 0.4344, 0.202, 0.7007], ["O", 0.6251, 0.1668, 0.9898], ["O", 0.7572, 0.8336, 0.6249], ["O", 0.1132, 0.371, 0.8769], ["O", 0.9842, 0.0751, 0.5219], ["Ta", 0.4619, 0.3269, 0.6632], ["O", 0.5642, 0.2326, 0.6284], ["O", 0.1052, 0.1831, 0.4624], ["O", 0.9061, 0.5946, 0.7385], ["O", 0.7511, 0.9279, 0.7661], ["O", 0.3497, 0.8336, 0.8291], ["Ta", 0.1248, 0.2488, 0.9162], ["O", 0.255, 0.886, 0.9564], ["Ta", 0.5853, 0.9553, 0.7687], ["O", 0.6436, 0.127, 0.4445], ["O", 0.8099, 0.1677, 0.487], ["O", 0.0288, 0.8428, 0.8431], ["Ta", 0.868, 0.4564, 0.6191], ["O", 0.8045, 0.3169, 0.6003], ["O", 0.6639, 0.3861, 0.4816], ["O", 0.2527, 0.1497, 0.8952], ["Ta", 0.4955, 0.8315, 0.8586], ["O", 0.9977, 0.9193, 0.9183], ["Ta", 0.8759, 0.159, 0.854], ["O", 0.2514, 0.1713, 0.7564], ["O", 0.8377, 0.4555, 0.6754], ["Ta", 0.8427, 0.9737, 0.6235], ["O", 0.1399, 0.4167, 0.483], ["O", 0.6012, 0.3379, 0.9348], ["Ta", 0.2951, 0.7505, 0.9346], ["Ta", 0.4062, 0.1206, 0.8826], ["O", 0.9435, 0.0611, 0.8162], ["O", 0.3212, 0.29, 0.6414], ["Ta", 0.1155, 0.1139, 0.6557], ["O", 0.6592, 0.5617, 0.9032], ["Ta", 0.5838, 0.2454, 0.8345], ["O", 0.1099, 0.6848, 0.4575], ["O", 0.4384, 0.2995, 0.8762], ["O", 0.1573, 0.6035, 0.5374], ["O", 0.1521, 0.1782, 0.6094], ["O", 0.5827, 0.6721, 0.602], ["O", 0.1618, 0.9321, 0.7929], ["Ta", 0.4258, 0.357, 0.9284], ["O", 0.0086, 0.1691, 0.8892], ["O", 0.8608, 0.4643, 0.8758], ["Ta", 0.6429, 0.173, 0.9324], ["O", 0.6428, 0.5763, 0.7534], ["O", 0.1056, 0.2548, 0.6776], ["O", 0.5688, 0.5871, 0.4476], ["O", 0.4696, 0.4484, 0.6216], ["O", 0.4437, 0.7524, 0.962], ["Ta", 0.0886, 0.4525, 0.5349], ["O", 0.7304, 0.1805, 0.8252], ["O", 0.9038, 0.7515, 0.5313], ["Ta", 0.6779, 0.2705, 0.7387]]}, "definitions": "The barrier for holes is the channel's valence edge less the insulator's, and that for electrons is the insulator's conduction edge less the channel's. By our own rule, the glass's valence edge passes over one filled level for every 20 anions, which in oxides usually puts it 0.2 to 0.7 eV under the highest, and with nitrogen can put it further. Its conduction edge passes over up to as many empty levels that are spread over fewer than ten atoms.", "run_times": ["r²SCAN and HSE06 on the channel's crystal in our DFT code (8 atoms): 279 s on 16 vCPUs (AMD EPYC).", "melt, quench and vibrations of the glass with PET-MAD, 6 runs (98 atoms): 900 to 1,981 s each on 4 vCPUs (AMD EPYC, Intel Xeon).", "r²SCAN relaxation of the glass in our DFT code, 6 runs (98 atoms): 135 to 507 s each on 16 vCPUs (AMD EPYC, Intel Xeon).", "levels of the glass in our DFT code, once with HSE06 and twice with dielectric-dependent PBE0, 6 runs (98 atoms): 205 to 414 s each on 16 vCPUs (AMD EPYC).", "melt and quench of the insulator on the channel with PET-MAD, 10 runs (233 atoms): 737 to 1,172 s each on 16 vCPUs (AMD EPYC, Intel Xeon).", "r²SCAN relaxation of the stack in our DFT code, 10 runs (233 atoms): 228 to 781 s each on 16 vCPUs (AMD EPYC, Intel Xeon)."]}